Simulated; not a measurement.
{"formula": "YIrGe", "space_group": "Pnma", "property": "optical response and colour of a metal", "method": {"name": "r²SCAN", "program": "dft", "known_error": "In our tests on 21 metals, its reflectance near 633 nm missed the measured one by 4 percentage points in the median, but by 19 to 28 in copper, TiN and AuAl₂, and in an earlier test by 38 in VN."}, "notes": ["The spectrum is that of independent particles, without local fields or spin–orbit coupling. The free electrons' damping isn't calculated, but taken as 0.1 eV. The transitions between bands are smeared by 0.1 eV, and their lifetimes, which would smooth peaks and dips, are left out.", "A reflectance is a flat surface's at normal incidence, and the colour is that of its mirror reflection in daylight. They and ε are means over polarisations. The film is free-standing and has that mean ε, and the sunlight is AM1.5G. The sphere is far smaller than the wavelength, and a value for a range is a mean over photon energy.", "The lowest plasmon is taken as the first energy at which ε₁ rises through zero with an ε₂ under 2, or under 5 if that zero is sharp. The strongest peak of energy loss can lie far higher. Over 8 eV ε₁ often grazes zero, so the plasmon can be many eV wide, and another zero could have counted. Its energy hasn't been tested against measurement."], "structure": {"cell": {"a": 6.872, "b": 4.289, "c": 7.6}, "sites": [["Y", "4c", 0.0049, 0.25, 0.1919], ["Ir", "4c", 0.1597, 0.25, 0.5648], ["Ge", "4c", 0.2936, 0.25, 0.89]], "relaxed_in": "r²SCAN", "starting_structure": "a calculated one from the Materials Project"}, "values": {"unscreened_plasma_energy_of_free_electrons_eV": 2.65, "least_unscreened_plasma_energy_over_polarisations_eV": 2.14, "polarisation_of_plasmon_and_onset": "along b", "lowest_plasmon_eV": 17.3, "interband_onset_eV": null, "reflectance_percent": {"450 nm": 41, "550 nm": 43, "633 nm": 41, "650 nm": 42}, "permittivity_at_633_nm": {"ε1": 7.1, "ε2": 13}, "interband_ε2": {"0.5 eV": 26, "0.75 eV": 22, "1 eV": 23, "1.25 eV": 22, "1.5 eV": 20, "2 eV": 13, "3 eV": 14, "5 eV": 8.8}, "colour_CIELAB": {"L*": 71, "a*": -2, "b*": 1, "C*": 3}, "sunlight_absorbed_by_an_opaque_piece_percent": 53, "daylight_through_a_10_nm_film_percent": 30, "width_of_hyperbolic_range_eV": 0.0, "absorption_of_a_small_sphere_in_water_um2_per_um3": {"400 to 700 nm": 12, "700 to 1350 nm": 5.5}, "mean_interband_ε2_from_800_to_2500_nm": 22}, "ground_state": {"method": "r²SCAN", "program": "dft", "energy_above_hull_meV_per_atom": 0, "magnetic_order": "none"}, "notes_on_the_results": {"notes": ["The free electrons' plasma energy is 2.65 eV (2.1 along a, 2.9 along b and 2.8 along c). The plasmon is given for light polarised along b, where the crystal conducts best. That polarisation's ε₁ first rises through zero at 0.50 eV, but with an ε₂ of 25 that is too damped to count as a plasmon. The lowest zero that is sharp, or has little loss, is the plasmon at 17.30 eV.", "Up to 8 eV, the mean ε₂ of the transitions between bands has a local peak of 27 at 0.5 eV. For light polarised along b, the ε₂ of the transitions between bands is already over 1 at 0.3 eV, the lowest energy that is looked at, so no onset is given. A clear window, in which it stays under 1 just above the plasmon, is looked for only where the plasmon lies under 5 eV.", "At 633 nm, depending on the polarisation, it reflects 41% along a, 43% along b and 39% along c, a contrast of 4 points.", "The absorption of a small sphere of it in water has no strong, clear peak between 0.5 and 5 eV, but rises to 47 μm² per μm³ by 5 eV. The sphere's plasmon needs ε₁ near −3.5 and a small ε₂.", "From 6.15 eV to 7.16 eV, ε₁ is negative for one polarisation and positive for another, and that is the widest of several such stretches. But to count as hyperbolic it has to be larger in size than ε₂ in both, and no such range is 0.05 eV wide. Within that stretch it comes nearest at 6.52 eV, where ε is 0.07 + 8.1i along a, −0.51 + 8.5i along b and 0.55 + 7.2i along c."]}, "run_times": {"this_property": ["r²SCAN single point with independent-particle optics (12 atoms, 280 k-points, 106 empty bands): 44 min on 4 vCPUs (AMD EPYC)."]}}